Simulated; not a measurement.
{"formula": "Ti2FeCo3", "space_group": "R-3m", "property": "electric field gradients and quadrupole couplings", "method": {"name": "r²SCAN", "program": "dft", "known_error": "In our tests on 74 crystals, none a known magnet or with a U, 83 quadrupole couplings lay typically 10% from the measured ones, but small ones can be far off, and in four salts with nearly degenerate d orbitals Fe's Mössbauer splittings were mostly 1.6 to 3 times too large."}, "notes": ["The gradients are for atoms at rest. Vzz is the tensor's principal value of largest size. A coupling is the size of eQVzz/h, for the isotope's tabulated quadrupole moment Q (Stone, IAEA, INDC(NDS)-0833, 2021).", "The gradients are those of the magnetic state, whose order, uneven filling of the orbitals or slight distortion can give a site a gradient or an asymmetry that the structure's symmetry forbids. Where it makes a site's atoms differ, the largest is given. An NQR line leaves out the hyperfine field of that order, which would split it.", "The remaining notes are on the crystal's structure and ground state.", "r²SCAN puts the magnetic metals Cr, Fe and Co too low in energy beside many of their compounds, so one that has been made can seem unstable, most of all where that element is among its competing phases.", "r²SCAN can give a metal moments that are too large, or that the real one lacks, and can choose the wrong order."], "caution": "Some of these results are doubtful; see the notes after them.", "structure": {"cell": {"a": 4.783, "c": 11.543}, "sites": [["Ti", "6c", 0, 0, 0.3746], ["Fe", "3a", 0, 0, 0], ["Co", "9d", 0.5, 0, 0.5]], "relaxed_in": "r²SCAN", "starting_structure": "a guess, made by putting other elements into another crystal's structure, and relaxing or resizing it with learned potentials"}, "values": {"sites": {"Ti": {"Vzz_1e21_V_per_m2": -0.12, "asymmetry": 0.0, "isotope": "49Ti", "quadrupole_coupling_size_MHz": 0.74, "highest_NQR_line_MHz": 0.159}, "Fe": {"Vzz_1e21_V_per_m2": -3.87, "asymmetry": 0.0}, "Co": {"Vzz_1e21_V_per_m2": -6.38, "asymmetry": 0.1, "Vzz_axis": "at 24° to its shortest bond (to Fe)", "isotope": "59Co", "quadrupole_coupling_size_MHz": 64.8, "highest_NQR_line_MHz": 13.9}}}, "ground_state": {"method": "r²SCAN", "program": "dft", "energy_above_hull_meV_per_atom": 109, "magnetic_order": "ferrimagnetic"}, "notes_on_the_results": {"notes": ["Among the atoms of Co, Vzz lies along 3 different directions.", "By Löwdin's projections, Co's d orbitals hold 7.79 electrons, and dxy + dx²−y² − (dxz + dyz)/2 − dz² is −0.07, with z along the axis of Vzz. These counts move charge from anions to cations, so they compare only between sites with like neighbours, and to about 0.03 electron. A positive imbalance makes Vzz more positive, but uneven p orbitals, which aren't counted, often outweigh it.", "At Ti and Fe, a coarser mesh of k-points may change the gradient by up to a quarter, or by 0.04 × 10²¹ V/m² where it is small."]}, "run_times": {"this_property": ["r²SCAN single point with electric field gradients, 2 runs (6 atoms, spin-polarised): 38 s (2,646 k-points) and 58 s (17×17×17 k-mesh) on 16 vCPUs (AMD EPYC).", "r²SCAN single point (6 atoms, 11×11×11 k-mesh, spin-polarised): 76 s on 4 vCPUs (AMD EPYC).", "Together these used 31 vCPU-minutes."]}}